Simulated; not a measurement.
{"formula": "CaV2O6", "space_group": "C2/m", "property": "the gap, split-off energies, and Rashba and valley splittings of an insulator", "method": {"name": "a study of the band edges with spin–orbit coupling, starting from the crystal as relaxed in r²SCAN", "program": "dft", "settings": {"functional": "r2SCAN"}, "run_in": "r²SCAN with spin–orbit coupling", "as_run": ["The DFT code calculated the crystal again in r²SCAN with spin–orbit coupling, self-consistently and with no atom moved."], "in_general": "The DFT code finds the band edges self-consistently with spin–orbit coupling, on the ground state's structure. A Rashba or other linear coefficient is half the slope at which the spins' branches part, from where time reversal joins them. In r²SCAN, split-off energies lie typically 5% under the measurements in Carrier and Wei (arXiv:cond-mat/0403409). One giant Rashba splitting matches Sakano's photoemission (arXiv:1205.3005). The gaps are too narrow. The DFT code gives the levels and spins. Our own scripts take their differences and slopes, and take the crystal field out of a split-off energy by Hopfield's model."}, "notes": ["The DFT code calculated the crystal again in r²SCAN with spin–orbit coupling, self-consistently and with no atom moved.", "The crystal has an inversion, which with time reversal keeps every level twofold, so no band's spins are split."], "structure": {"cell": {"a": 10.114, "b": 3.636, "c": 7.131, "beta": 103.5}, "sites": [["Ca", "2a", 0, 0, 0], ["V", "4i", 0.2362, 0, 0.6712], ["O", "4i", 0.0902, 0, 0.7284], ["O", "4i", 0.246, 0, 0.3964], ["O", "4i", 0.3601, 0, 0.874]], "relaxed_in": "r²SCAN", "starting_structure": "a calculated one from the Materials Project"}, "values": {"band_gap_with_spin–orbit_coupling_in_r²SCAN_in_eV": 3.2, "split-off_energy_of_the_valence_edge_in_r²SCAN_in_eV": null, "spin_splitting_at_the_valence_edge_in_r²SCAN_in_meV": 0, "linear_coefficient_of_the_valence_edge's_spin_splitting_in_r²SCAN_in_eV_Å": 0, "share_of_Rashba's_pattern_in_the_valence_edge's_spins_in_r²SCAN_in_%": 0, "share_of_the_valence_edge's_spins_on_one_axis_in_r²SCAN_in_%": null, "overall_share_of_the_valence_edge's_spins_on_one_axis_in_r²SCAN_in_%": null, "split-off_energy_of_the_conduction_edge_in_r²SCAN_in_eV": null, "spin_splitting_at_the_conduction_edge_in_r²SCAN_in_meV": 0, "linear_coefficient_of_the_conduction_edge's_spin_splitting_in_r²SCAN_in_eV_Å": 0, "share_of_Rashba's_pattern_in_the_conduction_edge's_spins_in_r²SCAN_in_%": 0, "share_of_the_conduction_edge's_spins_on_one_axis_in_r²SCAN_in_%": null, "overall_share_of_the_conduction_edge's_spins_on_one_axis_in_r²SCAN_in_%": null, "valley_splitting_of_the_valence_edge_in_r²SCAN_in_meV": 0}, "notes_on_the_results": {"notes": ["Band gap with the coupling: 3.20 eV, indirect, from the zone-boundary point k = (1, 0, 0) to the zone-boundary point k = (0.5, 0.5, 0), against 3.20 eV without it. At the valence edge's k-point the direct gap is only 32 meV wider. Here k is in the reciprocal axes of the conventional cell.", "Without the coupling, neither edge is a threefold level that lies clear of the other bands, so no split-off energy is given."]}, "run_times": {"this_calculation": ["r²SCAN+SOC single point with band energies (9 atoms, 100 k-points, with a search for the band edges over many further k-points): 12 s on 16 vCPUs (AMD EPYC)."]}}